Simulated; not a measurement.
{"formula": "ZrGe2O6", "space_group": "C2/c", "property": "point defect", "of": {"defect": "interstitial Ge"}, "method": {"name": "r²SCAN supercell at one k-point, searched from several starting structures in PBEsol, corrected for its size, and set against HSE06's band edges", "program": "VASP 6.6.1, with our DFT code for the band edges and the permittivity, and pydefect 0.10.1 for the correction"}, "notes": ["Charges from +4 to −2 were calculated, in a supercell of 72 atoms whose images lie 10.2 Å apart. There, at one mean-value k-point, away from Γ, VASP relaxed 26 defect structures with PBEsol, and then, with r²SCAN, the best at each charge that the defect held. A relaxation stops, often at its first step in the second functional, once it is predicted to gain under 4 meV more in the first or 8 meV in the second, and that gain is counted. One that runs out of steps may have up to 50 meV left. The size correction (after Kumagai and Oba) uses a static permittivity of 7.7 to 9.5 by axis.", "Each charge's spin was chosen at a k-point that splits degenerate levels, and in PBEsol unless another came close there, so a higher one may be the true one. Only its likeliest places were calculated, so a lower one may have been missed. Only the nearest neighbours are listed, so longer bonds may be left out.", "The remaining notes are on the crystal's structure and ground state.", "The gap in r²SCAN is typically 20 to 30% too narrow, by our tests."], "caution": "Some of these results are doubtful; see the notes after them.", "structure": {"cell": {"a": 10.239, "b": 9.358, "c": 5.659, "beta": 109.38}, "sites": [["Zr", "4e", 0, 0.1094, 0.25], ["Ge", "8f", 0.2014, 0.4182, 0.2507], ["O", "8f", 0.1159, 0.0618, 0.6303], ["O", "8f", 0.1339, 0.492, 0.9538], ["O", "8f", 0.1455, 0.2426, 0.23]], "relaxed_in": "r²SCAN", "starting_structure": "a calculated one from the Alexandria database"}, "values": {"stable_charges": null, "transition_levels": null, "formation_energy_with_fermi_level_at_valence_band_top_eV": null, "formation_energy_with_fermi_level_in_mid_gap_eV": null}, "ground_state": {"method": "r²SCAN", "program": "our DFT code", "energy_above_hull_meV_per_atom": 69, "magnetic_order": "none"}, "notes_on_the_results": {"notes": ["The band edges are HSE06's, by our DFT code, 6.1 eV apart. Aligned by the mean electrostatic potential, HSE06's valence-band top lies 0.83 eV below r²SCAN's, and its conduction-band bottom 0.37 eV above r²SCAN's, whose gap is 4.86 eV with the supercell's settings. Unless it is said below, a deep level stays put while those edges move, so its depth changes by that edge's shift.", "The defect's levels aren't settled, since at a charge of +4 and +3 the whole cell rearranged. Started from the same rearrangement, the perfect supercell gains nothing that matters in PBEsol, so the rearrangement is the defect's own, and reaches too far for this cell.", "The study goes on without counting those runs of the defect, so none of the numbers below is settled. As the Fermi level rises through the gap, the defect's charge goes from +4 to +2, then 0, then −1, then −2. (+4/+2) lies 0.79 eV above the valence-band top and 5.26 eV below the conduction-band bottom. It takes more than one electron at once (negative U), and there the charge +3 lies 0.33 eV higher. (+2/0) lies 3.94 eV above the valence-band top and 2.11 eV below the conduction-band bottom. It takes more than one electron at once (negative U), and there the charge +1 lies 0.76 eV higher. (0/−1) lies 4.76 eV above the valence-band top and 1.29 eV below the conduction-band bottom. (−1/−2) lies 5.23 eV above the valence-band top and 0.83 eV below the conduction-band bottom.", "At a charge of +2, it has 3 O at 2.00 to 2.07 Å. At a charge of +4, it has 6 O at 1.93 to 2.23 Å, and 2 O atoms have moved 0.7 Å towards it. At a charge of 0, it has 3 O at 1.94 to 2.12 Å, and one O atom has moved 1.6 Å off its site. At a charge of −1, with one unpaired electron and 51% of the atoms' spin on two Ge, it has 3 O at 1.87 to 2.01 Å, and one O atom has moved 2.3 Å off its site. At a charge of −2, it has 4 O at 1.80 to 2.03 Å, and 2 O atoms have moved 1.9 to 2.2 Å off their sites.", "Formation energy, not settled: 0.13 eV with the Fermi level in mid-gap (−7.51 eV at the valence-band top and −0.16 eV at the conduction-band bottom), under the conditions of growth that favour the defect most, with a chemical potential, counted from the element at 0 K, of 0.00 eV for Ge, in equilibrium with elemental Ge. Under the conditions that favour it least, it costs 3.25 eV more. Where the energy is below zero, the defect would form until it had moved the Fermi level. These energies put the crystal 69 meV per atom above its competing phases of other formulas, so it is taken as level with them, which narrows the chemical potentials' range or fixes them.", "At a charge of −1 the defect can capture a hole from the valence-band top, which frees 4.76 eV. Its luminescence isn't settled, since its levels aren't, so these numbers are only for information. The atoms then move, by 11.8 amu^½ Å in mass-weighted distance, and give 1.34 eV to phonons, so the emission peaks at 3.42 eV. Of that relaxation, 0.28 eV is the correction for the cell's size, mostly for the ions' polarisation beyond it. The motion and its forces are only those within the cell. By the forces that set off that motion, the phonons' mean energy is 56 meV, and so the Huang–Rhys factor is 24. That makes the band 0.64 eV wide at half its height in the cold, and 0.72 eV at 300 K. The two states' parabolas cross 2.2 eV up, which is the classical barrier to capture without light. Any error in HSE06's gap passes into these energies.", "At a charge of +4, +3, +2, 0 and −2 at least one starting structure didn't settle, or rearranged the whole cell, and is left out.", "These further numbers aren't settled. States at a charge of +4 and +3 aren't counted, since the whole cell rearranged. If they are counted, then by r²SCAN's own states, at +4, +3, +2, +1, 0, −1 and −2, (+4/+2) lies 1.67 eV above the valence-band top, and the uncounted state at a charge of +3 misses being stable by 0.34 eV."], "on_the_method": {"known_error": "This sort of defect wasn't checked systematically, but donors' levels deeper than 0.1 eV were 0.4 eV from measured ones on average, and anion vacancies' 0.6 eV; formation energies were 0.5 eV off for Schottky and Frenkel pairs, nearly all in halides, and a like calculation of neutral oxygen vacancies was 0.8 eV off."}}, "run_times": {"this_property": ["Our DFT code, r²SCAN single point (18 atoms, 36 k-points): 9 s on 4 vCPUs (AMD EPYC).", "Our DFT code, HSE06 single point with band energies (18 atoms, 24 k-points, bands at 1 k-point): 59 s on 16 vCPUs (AMD EPYC).", "Our DFT code, r²SCAN single point with band energies (18 atoms, 75 k-points, bands at 4 k-points): 16 s on 4 vCPUs (AMD EPYC).", "Our DFT code, r²SCAN DFPT Γ-point phonons, permittivity and Born charges with their ground state (18 atoms, 36 k-points, further k-points of its own for the field's response): 51 s on 16 vCPUs (AMD EPYC).", "pydefect, finite-size charge corrections, 31 runs: 2 to 4 s each on 4 vCPUs (AMD EPYC), summing to 81 s.", "Its runs, timed or not, include those on the perfect crystal, and any on an element, but not those behind its hull of competing phases."]}}